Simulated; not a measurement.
{"formula": "SmPO4", "space_group": "P2_1/c", "property": "the electronic and static permittivities, Born charges and optical vibrations at Γ", "method": {"name": "the dielectric response, starting from the crystal as relaxed in r²SCAN+rVV10", "program": "our DFT code", "run_in": "r²SCAN+rVV10", "as_run": ["Our DFT code calculated the response to a field by perturbation theory in r²SCAN, and the vibrations at Γ from displacements in r²SCAN+rVV10, for the relaxed crystal."], "by_quantity": ["birefringence: r²SCAN, of the electrons alone, at long wavelengths; in size", "electronic permittivity: r²SCAN", "refractive index: r²SCAN, of the electrons alone, at long wavelengths"], "in_general": "Perturbation theory gives the electronic permittivity and, except in most magnets, the Born charges. Where it can't take the ground state's functional, another stands in. Harmonic vibrations give the ions' part. Against measurements, r²SCAN's electronic permittivity was typically 5% off (HSE06's 2%), at worst 31% high or 66% low, and the top frequency 3%. Across 120 crystals, r²SCAN's static permittivity was typically 4% off below 20, and 21% above. Our DFT code gives the electrons' response and force constants. A repeat uses VASP. Our own scripts take slopes where runs give only forces or Berry phases, impose symmetry and sum rules, find the modes, and apply Gonze and Lee's formulas.", "caveats": ["Our PAW files hold the 4f electrons of Sm in the core, as those of a trivalent ion, so its 4f moments and levels are left out unless a method treats that shell by name."]}, "notes": ["Our DFT code calculated the response to a field by perturbation theory in r²SCAN, and the vibrations at Γ from displacements in r²SCAN+rVV10, for the relaxed crystal."], "structure": {"cell": {"a": 6.331, "b": 6.872, "c": 8.027, "beta": 126.26}, "sites": [["Sm", "4e", 0.1818, 0.1563, 0.281], ["P", "4e", 0.3116, 0.6621, 0.1977], ["O", "4e", 0.1183, 0.6645, 0.6173], ["O", "4e", 0.1896, 0.5034, 0.2511], ["O", "4e", 0.3388, 0.6039, 0.0262], ["O", "4e", 0.4069, 0.2115, 0.1214]], "relaxed_in": "r²SCAN+rVV10", "starting_structure": "a measured one from the Crystallography Open Database"}, "values": {"electronic_permittivity": "3.32 (in r²SCAN)", "static_permittivity": 10.7, "refractive_index": "1.823 (in r²SCAN)", "birefringence": "0.066 (in r²SCAN)", "lowest_optical_vibration_at_Γ_in_cm⁻¹": 86, "highest_vibration_at_Γ_without_the_longitudinal_shift_in_cm⁻¹": 1108, "highest_vibration_at_Γ_with_the_longitudinal_shift_in_cm⁻¹": 1187}, "notes_on_the_results": {"notes": ["Electronic permittivity ε∞, with the ions held: 3.24 along b, and from 3.25 to 3.48 in the plane of a and c, with a mean of 3.32. Well below the gap and above the vibrations, the mean gives a refractive index of 1.823, and the birefringence is 0.066.", "Born charges in e, as means over directions: Sm +4.07, P +3.60 (principal values +3.29, +3.39 and +4.11), O1 −1.94 (principal values −2.56, −1.76 and −1.50), O2 −1.93 (principal values −2.81, −1.90 and −1.08), O3 −1.92 (principal values −2.68, −1.83 and −1.25), O4 −1.88 (principal values −2.65, −1.94 and −1.06).", "Static permittivity, with the ions free and the cell held: 9.47 along b, and from 10.0 to 12.7 in the plane of a and c, with a mean of 10.7. Of the 7.40 that the ions add to the mean, 1.19 comes from the vibration at 211 cm⁻¹ (kinetic energy 60% O and 34% Sm), 1.13 from that at 191 cm⁻¹ (63% O and 28% Sm) and 1.06 from that at 169 cm⁻¹ (68% O and 22% Sm). The lowest vibration that adds 0.1 or more is at 94 cm⁻¹ (84% Sm and 12% O), and adds 0.12. The polar vibrations' mean frequency, weighted by what each adds and taken over inverse squares, is 187 cm⁻¹.", "Optical vibrations at Γ, without the longitudinal shift, run from 86 to 1108 cm⁻¹, and number 69. The lowest one's kinetic energy is 73% Sm and 23% O, and the highest one's 59% O and 41% P. With the field that a long polar wave brings, the highest frequency in any direction is 1187 cm⁻¹."]}, "run_times": {"this_calculation": ["Our DFT code, r²SCAN+rVV10 finite-difference Γ-point phonons with their ground state (24 atoms, 36 k-points): 16 min on 16 vCPUs (AMD EPYC).", "Our DFT code, r²SCAN DFPT permittivity and Born charges with their ground state (24 atoms, 36 k-points): 2.9 min on 16 vCPUs (Intel Xeon).", "Together these used 5.1 vCPU-hours."]}}